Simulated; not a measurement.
{"formula": "LiBrO3", "space_group": "P2_1", "property": "band gap", "method": {"name": "HSE06, without phonons or spin–orbit coupling, but for the values that name the coupling", "program": "dft"}, "notes": ["HSE06's band edges were sought on its k-mesh, at points where the ground state's bands lie at or near their edges, and where its own levels pointed to a narrower gap. So a place that symmetry doesn't fix is usually taken from those bands, and is only rough.", "Coordinates of k are in the reciprocal axes of the conventional cell."], "caution": "The crystal's structure or ground state is in some doubt; see the notes after the results.", "structure": {"cell": {"a": 5.45, "b": 4.971, "c": 5.491, "beta": 96.87}, "sites": [["Li", "2a", 0.1876, 0, 0.5018], ["Br", "2a", 0.2526, 0.5041, 0.153], ["O", "2a", 0.1043, 0.6483, 0.3698], ["O", "2a", 0.1955, 0.1819, 0.1929], ["O", "2a", 0.4536, 0.0556, 0.7534]], "relaxed_in": "r²SCAN+rVV10", "starting_structure": "a calculated one from the Alexandria database"}, "values": {"band_gap_eV": 6.44, "gap_type": "indirect", "valence_top_at": "near k = (0.16, 0, 0.33)", "conduction_bottom_at": "near k = (0.17, 0.35, 0.45)", "least_direct_gap_eV": 6.6, "least_direct_gap_at": "near k = (0.12, 0, 0.43)", "band_gap_with_spin_orbit_eV": 6.41}, "ground_state": {"method": "r²SCAN+rVV10", "program": "dft", "energy_above_hull_meV_per_atom": 92, "band_gap_eV": 5.24, "magnetic_order": "none"}, "notes_on_the_results": {"notes": ["The gap with spin–orbit coupling is HSE06's, less the 0.03 eV that the coupling takes from the gap in r²SCAN on this structure.", "The remaining notes are on the crystal's structure and ground state.", "Another structure of this formula, one built by analogy with a form of LiIO₃, in space group P6_3, lies 33 meV per atom below the crystal."], "on_the_method": {"known_error": "In our tests on 19 crystals other than halides to which it gave over 6 eV, HSE06 missed the measured gap, mostly an edge of absorption, by 0.65 eV on average, and was usually too narrow."}}, "run_times": {"this_property": ["HSE06 single point with band energies (10 atoms, 36 k-points, bands at 11 k-points): 7 s on 16 vCPUs (AMD EPYC).", "r²SCAN single point, 2 runs (10 atoms): 10 s (72 k-points) and 23 s (250 k-points) on 4 vCPUs (Intel Xeon).", "r²SCAN single point with band energies, 4 runs (10 atoms, 72 k-points): from 11 s (bands at 10 k-points) to 20 s (bands at 135 k-points) on 4 vCPUs (Intel Xeon), summing to 63 s.", "r²SCAN+SOC single point with band energies (10 atoms, 72 k-points, with a search for the band edges over many further k-points): 17 s on 16 vCPUs (Intel Xeon).", "Together these used 13 vCPU-minutes.", "Of these, the runs added for a study of the band edges with spin–orbit coupling (methods run: r²SCAN, r²SCAN+SOC) used 11 vCPU-minutes.", "A calculation may also rest on runs that weren't added for it."]}}